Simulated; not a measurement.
{"formula": "GaNb4Te8", "space_group": "R3m", "property": "electric field gradients and quadrupole couplings", "method": {"name": "r²SCAN+rVV10", "program": "dft", "known_error": "In our tests on 74 crystals, none a known magnet or with a U, 83 quadrupole couplings lay typically 10% from the measured ones, but small ones can be far off, and in four salts with nearly degenerate d orbitals Fe's Mössbauer splittings were mostly 1.6 to 3 times too large."}, "notes": ["The gradients are for atoms at rest. Vzz is the tensor's principal value of largest size. A coupling is the size of eQVzz/h, for the isotope's tabulated quadrupole moment Q (Stone, IAEA, INDC(NDS)-0833, 2021). A site's number counts its element's sites in the structure's order.", "Spin–orbit coupling is left out, which can move the gradients at and beside Te. In our tests it moved some heavy elements' by next to nothing, and Bi's in Bi₂Se₃ by over half.", "The gradients are those of the magnetic state, whose order, uneven filling of the orbitals or slight distortion can give a site a gradient or an asymmetry that the structure's symmetry forbids. Where it makes a site's atoms differ, the largest is given. An NQR line leaves out the hyperfine field of that order, which would split it.", "The remaining notes are on the crystal's structure and ground state.", "r²SCAN+rVV10 can choose the wrong magnetic order, or give one to a crystal that really has none."], "caution": "The crystal's structure or ground state is in some doubt; see the notes after the results.", "values": {"sites": {"Ga": {"Vzz_1e21_V_per_m2": -1.32, "asymmetry": 0.0, "Vzz_axis": "along c (towards a neighbouring Te)", "isotope": "69Ga", "quadrupole_coupling_size_MHz": 5.46, "highest_NQR_line_MHz": 2.73}, "Nb1": {"Vzz_1e21_V_per_m2": -1.93, "asymmetry": 0.0, "isotope": "93Nb", "quadrupole_coupling_size_MHz": 14.9, "highest_NQR_line_MHz": 2.49}, "Nb2": {"Vzz_1e21_V_per_m2": -3.48, "asymmetry": 0.46, "isotope": "93Nb", "quadrupole_coupling_size_MHz": 26.9, "highest_NQR_line_MHz": 4.4}, "Te1": {"Vzz_1e21_V_per_m2": 27.7, "asymmetry": 0.0}, "Te2": {"Vzz_1e21_V_per_m2": -2.72, "asymmetry": 0.0}, "Te3": {"Vzz_1e21_V_per_m2": -4.04, "asymmetry": 0.66}, "Te4": {"Vzz_1e21_V_per_m2": 23.3, "asymmetry": 0.03}}}, "structure": {"cell": {"a": 7.859, "c": 19.689}, "sites": [["Ga", "3a", 0, 0, 0], ["Nb", "3a", 0, 0, 0.3895], ["Nb", "9b", 0.2044, 0.7956, 0.1975], ["Te", "3a", 0, 0, 0.1337], ["Te", "3a", 0, 0, 0.6357], ["Te", "9b", 0.1804, 0.8196, 0.4482], ["Te", "9b", 0.1795, 0.8205, 0.9491]], "relaxed_in": "r²SCAN+rVV10", "starting_structure": "a calculated one, made by putting other elements into a structure from the Materials Project or the Crystallography Open Database and relaxing it with the learned potential PET-OMat"}, "ground_state": {"method": "r²SCAN+rVV10", "program": "dft", "energy_above_hull_meV_per_atom": 12, "magnetic_order": "ferromagnetic"}, "notes_on_the_results": {"notes": ["By Löwdin's projections, Ga's p orbital along the axis of Vzz holds 0.65 electrons, and the two across it 0.63 each on average. These counts move charge from anions to cations, so they compare only between sites with like neighbours, and to about 0.03 electron. In our tests an imbalance of under 0.2 electron followed the gradient poorly.", "The remaining notes are on the crystal's structure and ground state.", "The crystal's relaxation began in space group F-43m with 13 atoms in the primitive cell, and didn't keep that symmetry.", "Calculated moments can open a gap as narrow as this crystal's in one that is really a metal, as r²SCAN's do in TaSe₂, though a real gap may also be wider."]}, "run_times": {"this_property": ["r²SCAN+rVV10 single point with electric field gradients (13 atoms, 5×5×5 k-mesh, spin-polarised): 46 s on 16 vCPUs (AMD EPYC).", "r²SCAN+rVV10 single point (13 atoms, 5×5×5 k-mesh, spin-polarised): 49 s on 16 vCPUs (AMD EPYC).", "Together these used 25 vCPU-minutes."]}}